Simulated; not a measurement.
{"formula": "RuAsO4", "space_group": "I4_1md", "property": "infrared spectrum", "method": {"name": "PBEsol+U (U = 3.5 eV on Ru), from the harmonic vibrations at Γ and the Born charges", "program": "dft", "known_error": "In our tests of r²SCAN on 200 measured infrared and Raman lines of 41 crystals, half of the frequencies were within 1.6% and nine in ten within 7%, soft ones worst, but no intensity was compared with a measurement; none of those tests was on a magnet or was in PBEsol+U."}, "notes": ["By symmetry, the optical modes are 6B1 + 2B2, seen in Raman spectra alone; 5A1 + 9E, seen in both Raman and infrared spectra; and 2A2, seen in neither.", "Only a few kinds of bond are examined in naming a mode's motion, so it may also stretch others.", "The lines are at their harmonic, transverse frequencies. Stability away from Γ wasn't calculated. Intensities are areas, averaged over directions and for a mole of the formula as it's written. A relative one has the largest as 100, and is null where symmetry forbids the line. Brackets give the direction of the field that is absorbed. Only the main shares of the kinetic energy are given.", "HSE06, or a U, can also open a gap in a crystal that is really a metal, and an insulator's response then doesn't apply to it.", "The remaining notes are on the crystal's structure and ground state.", "Without a U, r²SCAN can turn an insulating oxide or halide with moments into a metal.", "r²SCAN can give a metal moments that are too large, or that the real one lacks, and can choose the wrong order."], "caution": "Some of these results are doubtful; see the notes after them.", "values": {"infrared_active_lines": 14, "strongest_line_cm-1": null}, "structure": {"cell": {"a": 6.345, "c": 6.021}, "sites": [["Ru", "4a", 0, 0, 0], ["As", "4a", 0, 0, 0.4878], ["O", "8b", 0, 0.1921, 0.7235], ["O", "8b", 0, 0.191, 0.2558]], "relaxed_in": "r²SCAN", "starting_structure": "a calculated one from the Alexandria database"}, "ground_state": {"method": "r²SCAN", "program": "dft", "energy_above_hull_meV_per_atom": 40, "magnetic_order": "antiferromagnetic"}, "notes_on_the_results": {"notes": ["In r²SCAN the gap is under 0.3 eV, so the crystal was relaxed again in PBEsol+U, with a U of 3.5 eV on Ru. These results are for that crystal, and the structure that is given is the one from which it began. The new cell is 0.2% smaller, and its gap on the k-mesh is 0.17 eV. In PBEsol+U the gap is only 0.14 eV, under the 0.3 eV that we ask of an infrared spectrum. So the spectrum's numbers are only as calculated, and none but the number of lines counts as a value.", "The Born charges, as means over directions and each element's atoms, are 2.10 for Ru, 5.05 for As and −1.79 for O. A line's dipole needn't follow from the mean Born charges, since their principal values run from 1.23 to 3.38 for Ru, from 4.16 to 6.22 for As and from −3.05 to −0.71 for O.", "The crystal has no gap in r²SCAN, and a separate run found one of 0.78 eV in HSE06.", "The remaining notes are on the crystal's structure and ground state.", "The ground state leaves out spin–orbit coupling, which is strong on Ru, and can change or remove the moments, and with them the order and any gap."]}, "run_times": {"this_property": ["PBEsol+U single point, 14 runs (12 atoms, spin-polarised): from 9 s (45 k-points, light settings) to 40 s (360 k-points) on 4 vCPUs (Intel Xeon), summing to 4.3 min.", "PBEsol+U search for the lowest filling of the orbitals, 2 runs (12 atoms, 3×3×3 k-mesh, spin-polarised, light settings): 9 to 34 s each on 4 vCPUs (Intel Xeon).", "PBEsol+U relaxation (12 atoms, 7×7×7 k-mesh, spin-polarised, 6 steps): 25 s on 16 vCPUs (Intel Xeon).", "PBEsol+U single point with band energies (12 atoms, 7×7×7 k-mesh, bands at 146 k-points, spin-polarised): 13 s on 16 vCPUs (AMD EPYC).", "PBEsol+U single point with band energies (12 atoms, 7×7×7 k-mesh, bands at 30 k-points, spin-polarised): 37 s on 4 vCPUs (Intel Xeon).", "PBEsol+U DFPT Γ-point phonons, permittivity and Born charges with their ground state (12 atoms, 192 k-points, further k-points of its own for the field's response, spin-polarised): 1.8 min on 16 vCPUs (Intel Xeon).", "Together these used 62 vCPU-minutes."]}}